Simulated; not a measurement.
{"formula": "LaMgNiSi2", "space_group": "I-4m2", "property": "orbital make-up of the electronic states", "method": {"name": "r²SCAN, with Löwdin's projections of the states", "program": "our DFT code", "known_error": "In our tests on 61 crystals, our DFT code and VASP agreed within 0.05 eV on a centre and 1 point on a share nine times in ten, but another choice of orbitals often changes a share by 10 to 60% of itself, and typically moves a centre by 0.1 eV, or by 0.3 for an early metal's d and 0.7 for a metal's p."}, "notes": ["Our DFT code projects the states on free atoms' orbitals, made orthogonal by Löwdin's method, and our own script averages over energy, so counts and shares are approximate.", "A shell's centre is the mean energy of the middle 80% of its filled states, over all its element's atoms, and its marks are the means around their 10% and 90% points. Its count includes its share of the bonds, so a formally empty shell has one too.", "Energies are from the Fermi level, and states are counted down to −12 eV, or −17 for La 5d and Si 3p. A shell may have gaps between its marks, so its centre is a mean and needn't be a level. Weight in a distant band can pull a mark far out, and the centre too.", "Densities of states are of both spins, and are converged to about 5%, except beside narrow peaks and in dips. Those at the Fermi level are averaged over about 0.1 eV, so beside a steep edge they take in its tail.", "The rest of the states lies in shells that aren't named, such as most elements' outer s, or in no orbital, as between the atoms. Most metals' empty p shells aren't projected on, so their neighbours' counts and shares take in part of that weight.", "The d shell of La is wide enough to take in part of the neighbours' states, so its weight in the filled states and at the Fermi level can be too high.", "The f shell of La is empty in the free atom, so its count is mixed in from other states, and its weight in the filled states and at the Fermi level depends much on the projection."], "structure": {"cell": {"a": 4.174, "c": 10.563}, "sites": [["La", "2a", 0, 0, 0], ["Mg", "2c", 0, 0.5, 0.25], ["Ni", "2d", 0, 0.5, 0.75], ["Si", "4e", 0, 0, 0.3856]], "relaxed_in": "r²SCAN", "starting_structure": "a calculated one from the Open Quantum Materials Database"}, "values": {"filled_shells": {"La 5d": {"electrons_per_atom": 2.4, "centre_eV": -2.5, "lower_mark_eV": -7.7, "upper_mark_eV": -0.5}, "La 4f": {"electrons_per_atom": 0.2, "centre_eV": -1.78, "lower_mark_eV": -5.1, "upper_mark_eV": -0.3}, "Ni 3d": {"electrons_per_atom": 8.9, "centre_eV": -1.61, "lower_mark_eV": -2.7, "upper_mark_eV": -0.8}, "Si 3p": {"electrons_per_atom": 3.3, "centre_eV": -2.83, "lower_mark_eV": -6.0, "upper_mark_eV": -0.9}}, "states_at_the_fermi_level_per_eV_per_atom": 0.3, "mean_states_per_eV_per_atom_in_ranges_from_the_fermi_level": {"−1.5 to 0 eV": 0.94, "−0.3 to 0 eV": 0.34, "0 to 0.3 eV": 0.25, "0 to 1.5 eV": 0.33}, "shares_at_the_fermi_level_percent": {"Si 3p": 31, "La 5d": 28, "Ni 3d": 27, "La 4f": 4, "the rest": 10}, "states_at_the_fermi_level_per_eV_per_atom_of_its_element": {"La 5d": 0.42, "La 4f": 0.06, "Ni 3d": 0.4, "Si 3p": 0.23}}, "ground_state": {"method": "r²SCAN", "program": "our DFT code", "energy_above_hull_meV_per_atom": 78, "magnetic_order": "none"}, "notes_on_the_results": {"notes": ["Within 1.5 eV of the Fermi level the density of states, per eV and atom and averaged over about 0.1 eV, is highest (1.74) at −1.30 eV. It stays above half of that from −1.83 to −0.68 eV, which reaches beyond those 1.5 eV. Within 1.5 eV of the Fermi level it is lowest (0.19) at +0.35 eV."]}, "run_times": {"this_property": ["Our DFT code, r²SCAN single point with density of states (5 atoms, 9×9×9 k-mesh, 17×17×17 k-mesh for the density of states): 37 s on 4 vCPUs (AMD EPYC)."]}}